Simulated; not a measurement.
{"formula": "BaCuBe2F8", "space_group": "C2/m", "property": "effective masses", "method": {"name": "r²SCAN without spin–orbit coupling or phonons, as the bare bands' conductivity masses, averaged over each edge's carriers at 300 K", "program": "The DFT code and BoltzTraP2 26.3.1"}, "notes": ["A carrier's mass is the harmonic mean over directions.", "The distance to the next band is the least at one k-point, among the states within 0.1 eV of the edge.", "A density-of-states mass is that of one band with both spins which would hold as many carriers.", "The moments are held in their order, which a real crystal may have lost at 300 K. Another order, even of nearly the same energy, can halve or double a heavy mass.", "Values are capped at 50 mₑ. A heavier mass is only rough, and the interpolation's noise can make it far too light.", "Coordinates of k are in the reciprocal axes of the conventional cell.", "The remaining notes are on the crystal's structure and ground state.", "r²SCAN can choose the wrong magnetic order, or give one to a crystal that really has none."], "caution": "Some of these results are doubtful; see the notes after them.", "values": {"electron_mass_mₑ": 38, "electron_masses_by_direction_mₑ": {"along b": 14, "at 2° from c": "over 50", "at 2° from the normal to the bc plane": "over 50"}, "electron_density_of_states_mass_mₑ": 15, "effective_density_of_conduction_states_at_300_K_per_cm3": 1.4e+21, "conduction_bottom_at": "zone-boundary point k = (1, 0, 0)", "distance_to_the_next_conduction_band_of_its_spin_eV": 3.83, "distance_to_the_conduction_bottom_of_the_other_spin_eV": 3.79, "hole_mass_mₑ": 15, "hole_masses_by_direction_mₑ": {"along b": 5.8, "along c": 44, "normal to the bc plane": "over 50"}, "hole_density_of_states_mass_mₑ": 13, "effective_density_of_valence_states_at_300_K_per_cm3": 1.1e+21, "valence_top_at": "zone-boundary point k = (1, 0, −0.5)", "distance_to_the_next_valence_band_of_its_spin_eV": 0.73, "distance_to_the_valence_top_of_the_other_spin_eV": 0.75}, "structure": {"cell": {"a": 7.87, "b": 5.32, "c": 7.688, "beta": 97.7}, "sites": [["Ba", "2a", 0, 0, 0], ["Cu", "2c", 0, 0, 0.5], ["Be", "4i", 0.379, 0, 0.7129], ["F", "4i", 0.2372, 0, 0.5544], ["F", "4i", 0.3158, 0, 0.8973], ["F", "8j", 0.0103, 0.2604, 0.2952]], "relaxed_in": "r²SCAN", "starting_structure": "a calculated one from the Alexandria database"}, "ground_state": {"method": "r²SCAN", "program": "dft", "energy_above_hull_meV_per_atom": 43, "magnetic_order": "ferromagnetic", "kind_of_order_is_decided_in_this_method": false}, "notes_on_the_results": {"notes": ["Electrons, whose edge lies at the zone-boundary point k = (1, 0, 0): 13.8 mₑ along b, 200 at 2° from c and 740 at 2° from the normal to the bc plane, with a harmonic mean of 37.9. Their density-of-states mass, that of one band with both spins which would hold as many carriers as all their valleys do, is 14.8 mₑ. At the edge's own wavevector, the next band of its spin lies 5.03 eV higher. Among the states within 0.1 eV of the edge, that vertical distance falls to about 3.83 eV. The other spin's edge lies about 3.79 eV higher.", "Holes, whose edge lies at the zone-boundary point k = (1, 0, −0.5): 5.80 mₑ along b, 44.4 along c and 2000 normal to the bc plane, with a harmonic mean of 15.4. Their density-of-states mass, that of one band with both spins which would hold as many carriers as all their valleys do, is 12.5 mₑ. At the edge's own wavevector, the next band of its spin lies 0.90 eV lower. Among the states within 0.1 eV of the edge, that vertical distance falls to about 0.73 eV. The other spin's edge lies about 0.75 eV lower.", "The gap of these bands, 1.38 eV, is well under HSE06's, 4.78, but HSE06 can overstate the gaps of such compounds, so either may be the nearer.", "The remaining notes are on the crystal's structure and ground state.", "The magnetic order is undecided, since the lowest states are too close to rank with confidence.", "The gap depends on the order: in r²SCAN and on the same k-points, another state, with opposed spins and no net moment, has a gap that is 0.10 eV wider.", "Without a U, the gap in r²SCAN of a compound with moments on an open d shell can be several times too narrow."], "on_the_method": {"known_error": "We have no test on magnets or on bands as narrow as its electrons' and holes', whose masses depend strongly on the functional, and whose real carriers often hop as small polarons."}}, "run_times": {"this_property": ["r²SCAN single point with band energies, 5 runs (12 atoms, 256 k-points, spin-polarised): from 13 s (bands at 105 k-points) to 26 s (bands at 292 k-points) on 16 vCPUs, summing to 1.7 min.", "BoltzTraP2, band interpolation and Boltzmann transport (12 atoms, 2 bands, 357 irreducible k-points): 4 s on 4 vCPUs (Intel Xeon).", "Together these used 27 vCPU-minutes."]}}